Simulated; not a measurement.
{"formula": "Th2PuSe3", "space_group": "P-3m1", "property": "relaxed structure and formation energy", "method": {"name": "r²SCAN+rVV10", "program": "dft", "known_error": "On compounds of Pa to Cm in our tests, with or without rVV10, it missed over 50 measured formation enthalpies by 0.07 to 0.08 eV per atom and 147 volumes by 2.2% on average."}, "notes": ["A learned potential took the relaxation's first steps, and DFT finished it. No distortion of lower symmetry was looked for, except any that an order of spins or orbitals brings, so the crystal may be unstable against one.", "The values with spin–orbit coupling rest on a further run, with no atom moved and the spins started along c. All the others leave it out. With Pa to Cm we haven't tested the coupling's effect on the formation energy against measurement, and it can differ much between functionals and between programs.", "The hull is built from a list of measured and predicted phases of these elements, in the same method. Most of those were relaxed by a learned potential and then loosely by DFT, which in a few left the potential's cell as it was.", "In our tests the cohesive energies of Th to Cm missed by up to 1 eV per atom.", "The density takes Pu's mass number as 244.", "The states at the Fermi level are averaged over about 0.1 eV.", "A label such as Se1 counts that element's sites, in the structure's order.", "Our list of phases has no other structure of this formula, so none was compared.", "A partly filled 5f shell has several states in r²SCAN, and a calculation can end in one that is up to 0.1 eV per atom above the lowest, with another gap and another ranking of the magnetic orders. In our tests, r²SCAN's volumes for metals with moments on plutonium ran from 6% too small to 10% too large.", "The moments on plutonium are the spins alone, without the orbital moment, which opposes the spin and is usually as large or larger. The real moments on plutonium, and their order, may be quite different, and in many such metals they vanish. With five 5f electrons plutonium's real moment is about 1 μB at most, and with six it is zero, so a larger spin here doesn't mean a larger real moment.", "Thorium and plutonium have no stable isotopes, so this crystal is radioactive.", "DFT can miss strong correlation in the 5f bands of plutonium, so the real states at the Fermi level may be quite different.", "r²SCAN+rVV10 can give a metal moments that are too large, or that the real one lacks, and can choose the wrong order."], "caution": "Some of these results are doubtful; see the notes after them.", "structure": {"cell": {"a": 4.186, "c": 10.188}, "sites": [["Th", "2d", "1/3", "2/3", 0.3336], ["Pu", "1a", 0, 0, 0], ["Se", "1b", 0, 0, 0.5], ["Se", "2d", "1/3", "2/3", 0.8376]], "relaxed_in": "r²SCAN+rVV10", "before_relaxation": {"source": "a guess, made by putting other elements into another crystal's structure, and relaxing or resizing it with learned potentials", "space_group": "P-3m1", "cell": {"a": 4.185, "c": 10.222}, "sites": [["Th", "2d", "1/3", "2/3", 0.3349], ["Pu", "1a", 0, 0, 0], ["Se", "1b", 0, 0, 0.5], ["Se", "2d", "1/3", "2/3", 0.8388]]}}, "values": {"formation_energy_eV_per_atom": -1.798, "energy_above_hull_meV_per_atom": 8, "cohesive_energy_eV_per_atom": 5.88, "band_gap_eV": 0.0, "states_at_fermi_level_per_eV_per_atom": 0.71, "unenhanced_sommerfeld_coefficient_mJ_per_K2_per_mol_of_atoms": 1.67, "density_g_per_cm3": 10.15, "volume_Å3_per_atom": 25.77, "magnetic_order": "antiferromagnetic", "kind_of_order_is_decided_in_this_method": true, "net_moment_μB_per_formula_unit": 0.0, "formation_energy_with_spin_orbit_eV_per_atom": -1.764, "band_gap_with_spin_orbit_eV": 0.0, "states_at_fermi_level_with_spin_orbit_per_eV_per_atom": 0.83, "dimensions_of_bonding": 3, "is_polar": false, "nearest_neighbours_Å": {"Pu–Se": 2.93, "Th–Se": 2.95}, "neighbours": {"Th": "6 Se (3 at 2.95 and 3 at 2.98 Å) [ThSe₆ octahedron]", "Pu": "6 Se at 2.93 Å [PuSe₆ octahedron]", "Se1": "6 Th at 2.95 Å", "Se2": "3 Pu at 2.93 Å and 3 Th at 2.98 Å"}, "lowest_mixture_of_other_formulas": [{"formula": "ThSe", "space_group": "P4/nmm", "share_of_atoms": 0.6, "formation_energy_eV_per_atom": -1.748, "structure_is_from": "our own calculations"}, {"formula": "ThPu5Se6", "space_group": "C2/m", "share_of_atoms": 0.4, "formation_energy_eV_per_atom": -1.892, "structure_is_from": "Alexandria"}], "energy_above_that_mixture_meV_per_atom": 8}, "notes_on_the_results": {"notes": ["Through its 6 Se, Th shares edges with 9 Th and 3 Pu, and corners with 3 Th (Th–Se–Th 180°) and 3 Pu. Through its 6 Se, Pu shares edges with 6 Th and 6 Pu, and corners with 6 Th.", "The formation energy is relative to fcc Th, distorted δ-Pu (not its usual form, antiferromagnetic in r²SCAN+rVV10, unlike the real metal) and trigonal Se.", "The relaxed crystal is itself among the listed phases, one built by analogy with a form of CeTh₂S₃.", "The starting structure's symmetry leaves electrons in a partly filled degenerate level, so strains that split it were tried too, and led to this state.", "Spin–orbit coupling, which the search of orders leaves out, splits an f shell's levels by itself, so the real crystal may gain nothing by distorting.", "A distortion to a lower symmetry strains the crystal by up to 1.0%, which is averaged out in the structure that is given."]}, "run_times": {"relaxation_and_ground_state": ["The learned potential PET-OMat, first guess at the structure, which DFT may not use (6 atoms): 11 s on 4 vCPUs (AMD EPYC).", "r²SCAN+rVV10 single point, 6 runs (6 atoms, spin-polarised): from 24 s (72 k-points, light settings) to 44 s (72 k-points) on 4 vCPUs (Intel Xeon), summing to 3.3 min.", "r²SCAN+rVV10 single point, 18 runs (spin-polarised): from 9 s (6 atoms, 240 k-points, light settings) to 2.0 min (24 atoms, 72 k-points, light settings) on 16 vCPUs, summing to 12 min.", "r²SCAN+rVV10 relaxation, 5 runs (spin-polarised): from 68 s (6 atoms, 243 k-points, 7 steps) to 9.3 min (12 atoms, 135 k-points, 11 steps) on 16 vCPUs (Intel Xeon), summing to 23 min.", "r²SCAN+rVV10 single point with band energies (12 atoms, 288 k-points, bands at 214 k-points, spin-polarised): 2.8 min on 16 vCPUs (Intel Xeon).", "r²SCAN+rVV10 single point with density of states (12 atoms, 80 k-points, 640-point k-mesh for the density of states, spin-polarised): 55 s on 16 vCPUs (Intel Xeon).", "r²SCAN+rVV10+SOC single point with density of states (12 atoms, 80 k-points, 640-point k-mesh for the density of states): 13 min on 16 vCPUs (AMD EPYC).", "Together these used 14 vCPU-hours."]}}